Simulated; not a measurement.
{"formula": "GaSnF4", "space_group": "C2/m", "property": "elastic stiffness", "method": {"name": "r²SCAN, from the stresses under small strains with the atoms relaxed, at 0 K", "program": "dft", "known_error": "In our tests of r²SCAN on semiconductors and insulators without moments, the bulk modulus was typically 6% from the measured one (167 crystals), and the shear modulus 4%, mostly too high (57)."}, "notes": ["The values leave out spin–orbit coupling.", "The remaining notes are on the crystal's structure and ground state.", "The gap of a halide in r²SCAN is typically 25 to 35% too narrow, by our tests."], "caution": "Some of these results are doubtful; see the notes after them.", "values": {"bulk_modulus_GPa": null, "shear_modulus_GPa": null, "young_modulus_GPa": null, "poisson_ratio": null, "elastically_stable": null, "elastic_constants_GPa": null, "density_g_per_cm3": 4.59}, "structure": {"cell": {"a": 14.558, "b": 4.039, "c": 7.294, "beta": 116.92}, "sites": [["Ga", "4i", 0.0115, 0, 0.1753], ["Sn", "4i", 0.2409, 0, 0.764], ["F", "4i", 0.0876, 0, 0.7271], ["F", "4i", 0.1388, 0, 0.4056], ["F", "4i", 0.2751, 0, 0.1202], ["F", "4i", 0.4887, 0, 0.7911]], "relaxed_in": "r²SCAN", "starting_structure": "a calculated one from the Alexandria database"}, "ground_state": {"method": "r²SCAN", "program": "dft", "energy_above_hull_meV_per_atom": 126, "magnetic_order": "none"}, "notes_on_the_results": {"notes": ["A strain of about 1% moves atoms by up to 0.17 Å, too far for the stresses to be taken as linear in it, so there are no reliable elastic constants. The crystal is very soft along that motion, or unstable. Atoms of the site Ga move furthest, one of them roughly along b, under the strain ε₂ = +1%, ε₄ = −1.5% (x along a and y in the plane of a and b).", "A linear fit to the stresses all the same gives, in GPa, C₁₁ = 31.9, C₁₂ = 16.0, C₁₃ = 8.6, C₂₂ = 44.0, C₂₃ = 24.9, C₃₃ = 59.4, C₄₄ = −14.0, C₅₅ = 11.8, C₆₆ = 20.0, C₁₅ = −4.3, C₂₅ = 0.1, C₃₅ = −4.0, C₄₆ = 0.2 (atoms relaxed under strains of about 1%, x along a and y in the plane of a and b). By those the crystal would be mechanically unstable, but such a fit can't show that it is. These numbers may be far off, and don't count as results."]}, "run_times": {"this_property": ["r²SCAN relaxation in a fixed cell for the elastic constants, 8 runs (12 atoms, 96 k-points): from 13 s (6 steps) to 43 s (10 steps) on 16 vCPUs (Intel Xeon), summing to 2.9 min."]}}